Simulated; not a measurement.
{"formula": "HfRh", "space_group": "Pm-3m", "property": "relaxed structure and ground state", "method": {"name": "PBE0", "program": "dft", "in_general": "The crystal is relaxed with density functional theory in a plane-wave PAW code, using PBE0, a hybrid functional with a quarter of exact exchange, with spin. DFT starts from a learned potential's guess (PET-MAD or PET-OMat) where that lies near the starting structure, and from the starting structure too where the guess goes far. A few collinear magnetic orders are tried wherever a moment survives, and the relaxation keeps the starting symmetry unless such an order lowers it. All this is at 0 K, for perfectly ordered crystals, without zero-point energy, spin–orbit coupling, a Hubbard U or long-range dispersion forces. Here r²SCAN relaxes each crystal first and searches its magnetic orders. PBE0 then relaxes it again on a coarser k-mesh, and its energy is corrected to the usual mesh by the change that r²SCAN shows between the two. In HSE06, where we tested it, that leaves an error of about 2 meV per atom in an insulator, and up to 20 in a metal. Where both functionals give a crystal no moments and a gap of over 0.15 eV, and r²SCAN shows that the coarser mesh displaces its structure, that is corrected in the same way.", "caveats": ["In a magnetic alloy or element, PBE0 has several states of the d orbitals, and one of lower symmetry may lie below this one. In our tests in HSE06 one did in four of eight such metals, by 0.04 to 0.21 eV per atom."]}, "notes": ["In a magnetic alloy or element, PBE0 has several states of the d orbitals, and one of lower symmetry may lie below this one. In our tests in HSE06 one did in four of eight such metals, by 0.04 to 0.21 eV per atom.", "PBE0 began from r²SCAN's result, and ran on a coarser k-mesh. Its energy is corrected to the usual mesh by the change that r²SCAN shows between the two, which in a metal leaves it uncertain by 5 to 20 meV per atom."], "values": {"volume_Å3_per_atom": 17.29, "density_g_per_cm3": 13.52, "formation_energy_eV_per_atom": -0.995, "band_gap_eV": 0.0, "magnetic_order": "ferromagnetic", "net_spin_moment_μB_per_formula_unit": 0.4, "largest_atomic_spin_moment_μB": 0.37}, "structure": {"cell": {"a": 3.258}, "sites": [["Hf", "1a", 0, 0, 0], ["Rh", "1b", 0.5, 0.5, 0.5]], "relaxed_in": "PBE0", "starting_structure": "a measured one from the Crystallography Open Database", "before_relaxation": {"space_group": "Pm-3m", "cell": {"a": 3.227}, "sites": [["Hf", "1a", 0, 0, 0], ["Rh", "1b", 0.5, 0.5, 0.5]]}}, "measured": ["Measured at an unlisted temperature: a = 3.227 Å (Zeitschrift für Metallkunde 55, 704, 1964; COD 1522742). The relaxed volume is 2.9% larger."], "notes_on_the_results": {"notes": ["Relaxed HfRh: space group Pm-3m, 2 atoms in the primitive cell, 17.29 Å³ per atom, 13.52 g/cm³", "Neighbours: Hf has 8 Rh at 2.82 Å and 6 Hf at 3.26 Å. Rh has 8 Hf at 2.82 Å and 6 Rh at 3.26 Å.", "Formation energy: −0.995 eV per atom, from hcp Hf (space group P6_3/mmc) and fcc Rh (space group Fm-3m).", "Magnetism: ferromagnetic, with a net moment of 0.40 μB per formula unit (μ₀M = 0.136 T). The moments within atomic spheres, whose radii are about 0.4 of each atom's shortest bond and so grow with it, are Rh 0.37 μB. r²SCAN gives smaller moments or none. These came from a start with parallel high spins in PBE0, which ended 15 meV per atom below its run from r²SCAN's state, before any atom moved. Opposed spins of that size weren't tried, so they may lie lower.", "r²SCAN had relaxed the crystal to 17.22 Å³ per atom.", "Band gap (PBE0): none, so it is a metal."]}, "run_times": {"this_calculation": ["r²SCAN single point, 13 runs: from 1 s (2 atoms, 1,458 k-points, light settings) to 24 s (4 atoms, 1,024 k-points, spin-polarised, light settings) on 4 vCPUs, summing to 2.0 min.", "r²SCAN relaxation, 2 runs (2 atoms): 6 s (2,916 k-points, 5 steps) and 10 s (6,912 k-points, 4 steps) on 4 vCPUs (AMD EPYC).", "PBE0 single point, 3 runs (2 atoms, 1,372 k-points): from 82 s to 2.9 min (spin-polarised) on 16 vCPUs (AMD EPYC), summing to 6.3 min.", "PBE0 relaxation (2 atoms, 1,372 k-points, spin-polarised, 4 steps): 11 min on 16 vCPUs (AMD EPYC).", "Together these used 4.8 vCPU-hours."]}}